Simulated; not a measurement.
{"reaction": "TeHEt → Te + C2H6", "what": "Reductive elimination of H–Et from ethylhydridotellurium, in the gas", "ligands": {"Et": "ethyl"}, "about": "Each species is calculated as one uncharged molecule in vacuum, in its lowest form found, whatever its form in a real solid, liquid or vapour. Molecules are chosen to fill series, and some have never been made.", "series": ["Reductive elimination of H–Et from MHEt, in the gas", "Reductive elimination of H–X from TeHX, in the gas"], "method": {"program": "The DFT code, in Gaussian basis sets, with all electrons and scalar relativity (X2C).", "structures": "Shapes, conformers and spins were searched with the learned potential OrbMol-v2. The lowest few of each spin were then relaxed in PBE0-D3(BJ), which also gave the harmonic vibrations. That used x2c-TZVPPall on C and H, and the energies' basis on other atoms.", "energies": "Single points on those structures, each with a search for lower electronic states, in x2c-TZVPPall (quadruple zeta from K on) with added diffuse functions, and with no counterpoise correction. Open shells are unrestricted, and so is a singlet where that lowers it. Each species has the spin that is lowest in ωB97M-V, which is the main method. ωB97M(2) is a double hybrid.", "CCSD(T)": "On restricted Hartree–Fock orbitals, in x2c-TZVPPall, plus MP2's change on going to x2c-QZVPPall with added diffuse functions. Hf to Hg instead have cc-pwCVTZ-PP and cc-pwCVQZ-PP, with core potentials. The valence is correlated, with any shells just under it, and the rest is frozen. It isn't extrapolated to a complete basis.", "thermal_terms": "An ideal gas at 1 bar, of rigid rotors with PBE0-D3(BJ)'s unscaled harmonic vibrations. The entropy of modes under about 100 cm⁻¹ is damped by Grimme's formula. Only one conformer counts, so entropies and free energies of floppy molecules are rough. All the methods share these terms, and the spin–orbit shift.", "charges_and_bond_orders": "Intrinsic charges and spin populations come from the DFT code's own form of intrinsic atomic orbitals, and bond orders are Wiberg–Mayer indices in similar orbitals.", "spin_orbit_coupling": "Only degenerate radicals' first-order lowering is counted, from their PBE0 orbitals, or for a free atom from the DFT code's built-in PBE atom."}, "check_against_measurements": "This reaction counts as unchecked, as the check had too few cases like it. On 16 measured enthalpies of reductive elimination (of H2, CH4, SiH4 or a halogen, mostly from groups 13 and 14), ωB97M-V is off by a mean of 11 kJ/mol (3.7%), and passes the marks that were set beforehand.", "check_of_the_search": "Of 139 random reactions that were searched again, with 2.5 times the effort and other random starts, 0 of 263 species and 2 of 32 saddles came out over 4 kJ/mol lower. The largest fall in a barrier was 41 kJ/mol (13%). The reaction enthalpies moved by a mean of 0.1 kJ/mol (0.04%). That leaves out 1 whose repeat hadn't ended.", "doubts": ["Te has a degenerate ground state, whose spin–orbit lowering (about 27 kJ/mol to first order) is treated only roughly, and may be missed in part or wholly. Every method shares that error."], "products_less_reactants": {"enthalpy_at_298_K_kJ_per_mol": {"ωB97M-V": 61.6, "PBE0-D3(BJ)": 75.0, "r²SCAN-D4": 69.2, "ωB97M(2)": 70.9, "CCSD(T)": 68.4}, "agreement": "The 5 values agree on its sign. They span 13 kJ/mol, or 22% of ωB97M-V's.", "its_parts_kJ_per_mol": {"ωB97M-V electronic energy": 78.8, "spin–orbit shift": -26.6, "PBE0-D3(BJ) zero-point energy": 7.4, "heating to 298 K": 1.9}, "PBE0-D3(BJ)_entropy_at_298_K_J_per_mol_K": 95, "ωB97M-V_Gibbs_energy_at_1_bar_kJ_per_mol": {"298 K": 33, "500 K": 14, "700 K": -4}, "D3(BJ)_dispersion's_part_of_PBE0's_value_kJ_per_mol": 8.2}, "barrier": {"path": "One step, in the reactant's spin, in which a hydrogen moves from the centre to the ligand, which leaves. No other mechanism was searched, and one may be faster. No saddle in the product's spin was searched, nor the crossing to it, so the real rate may be higher or lower by powers of ten.", "search": "It's the lowest found in 16 tries with the learned potential OrbMol-v2, refined in PBE0-D3(BJ). It was followed downhill to both sides in PBE0-D3(BJ) too.", "check_against_measurements": "This reaction counts as unchecked, as the check had too few cases like it. A check on 9 measured activation energies (of β-hydride elimination from alkyls of B, Al and Ga, and of the decay of SiH4, Si2H6 and GeH4) missed its marks, as only 5 gave a saddle in PBE0. With ωB97M-V added for such saddles, 9 of the same cases give one, and ωB97M-V is off by a mean of 10 kJ/mol (6.3%), and most on Si2H6, whose saddle lies under its products. Its changes between like molecules are 83% off, and too few are clear for a verdict.", "notes": ["The saddle is a singlet, and leads to products of that spin or to their complex. Reaching the triplet product needs a change of spin, and a saddle in that spin may lie lower."], "from_the_separate_reactants_to_the_saddle_without_tunnelling": {"enthalpy_at_298_K_kJ_per_mol": {"ωB97M-V": 160.6, "PBE0-D3(BJ)": 156.6, "r²SCAN-D4": 154.3, "ωB97M(2)": 161.1, "CCSD(T)": 161.0}, "agreement": "The 5 values agree on its sign. They span 7 kJ/mol, or 4% of ωB97M-V's.", "its_parts_kJ_per_mol": {"ωB97M-V electronic energy": 168.8, "spin–orbit shift": -2.9, "PBE0-D3(BJ) zero-point energy": -4.7, "heating to 298 K": -0.6}, "PBE0-D3(BJ)_entropy_at_298_K_J_per_mol_K": -3, "ωB97M-V_Gibbs_energy_at_1_bar_kJ_per_mol": {"298 K": 161, "500 K": 162, "700 K": 163}, "D3(BJ)_dispersion's_part_of_PBE0's_value_kJ_per_mol": -0.1}, "saddle_in_PBE0-D3(BJ)": {"imaginary_wavenumber_cm⁻¹": 1007, "breaking": [{"bond": "Te–H", "length_Å": 1.721, "order": 0.61}, {"bond": "Te–C", "length_Å": 2.421, "order": 0.68}], "forming": [{"bond": "C–H", "length_Å": 1.436, "order": 0.35}], "moving_hydrogen's_intrinsic_charge_e": 0.14, "centre's_intrinsic_charge_e": -0.2, "atoms_Å": "Te 0.000 0.000 0.000; H -0.177 -1.705 0.153; C 0.508 -2.025 2.472; C 0.925 -1.986 1.030; H 0.782 -1.106 2.986; H -0.570 -2.156 2.571; H 0.997 -2.869 2.970; H 1.944 -1.670 0.841; H 0.790 -2.949 0.525"}}, "rates": {"method": "Transition-state theory for this one path, with no tunnelling or recrossing. It's capped where the step or its reverse would outrun the collisions of hard spheres 5 Å across. No saddle in the product's spin was searched, nor the crossing to it, so the real rate may be higher or lower by powers of ten. It's the forward rate alone, in the high-pressure limit, so a small molecule at a reactor's pressure can be far slower, and a surface far faster. The rates aren't checked against measurements, and an error of 10 kJ/mol changes one 8-fold at 300 °C. The methods share their entropies, whose error can be tenfold too, and isn't in the spread.", "200 °C": {"log10_of_the_rate_per_s": {"ωB97M-V": -4.9, "PBE0-D3(BJ)": -4.4, "r²SCAN-D4": -4.2, "ωB97M(2)": -4.9, "CCSD(T)": -4.9}, "spread_across_methods_in_powers_of_ten": 0.8, "in_ωB97M-V": {"set_by": "the saddle", "ΔH_kJ_per_mol": 160, "log10_of_the_prefactor_of_exp(−ΔH/RT)_per_s": 12.7}}, "300 °C": {"log10_of_the_rate_per_s": {"ωB97M-V": -1.7, "PBE0-D3(BJ)": -1.4, "r²SCAN-D4": -1.2, "ωB97M(2)": -1.8, "CCSD(T)": -1.8}, "spread_across_methods_in_powers_of_ten": 0.6, "in_ωB97M-V": {"set_by": "the saddle", "ΔH_kJ_per_mol": 159, "log10_of_the_prefactor_of_exp(−ΔH/RT)_per_s": 12.8}}, "400 °C": {"log10_of_the_rate_per_s": {"ωB97M-V": 0.5, "PBE0-D3(BJ)": 0.8, "r²SCAN-D4": 1.0, "ωB97M(2)": 0.4, "CCSD(T)": 0.5}, "spread_across_methods_in_powers_of_ten": 0.5, "in_ωB97M-V": {"set_by": "the saddle", "ΔH_kJ_per_mol": 159, "log10_of_the_prefactor_of_exp(−ΔH/RT)_per_s": 12.8}}}, "species": [{"species": "TeHEt", "name": "ethylhydridotellurium", "formula": "C2H6Te", "spin": "singlet", "starts_relaxed": {"by the learned potential": 24, "by DFT, until clearly higher": 3}, "in_PBE0-D3(BJ)": {"bonds_to_the_centre": [{"ligand": "H", "count": 1, "distances_Å": {"Te–H": 1.659}, "bond_order": 0.99, "relaxed_force_constant_N_per_m": 271, "ligand's_intrinsic_charge_e": -0.03}, {"ligand": "Et", "count": 1, "distances_Å": {"Te–C": 2.153}, "bond_order": 0.98, "relaxed_force_constant_N_per_m": 203, "ligand's_intrinsic_charge_e": -0.09}], "angles_degrees": {"C–Te–H": [93]}, "centre's_charge_e": {"intrinsic": 0.12, "Bader": 0.39}, "dipole_moment_D": 1.43, "highest_filled_level_eV": -6.07, "orbital_gap_eV": 5.31, "zero_point_energy_kJ_per_mol": 188.6, "entropy_at_298_K_J_per_mol_K": 315, "strongest_harmonic_infrared_bands_[cm⁻¹,km/mol]": [[1233, 38], [1484, 15], [2144, 48], [3038, 33], [3112, 19]], "atoms_Å": "Te 0.000 0.000 0.000; H 0.391 -1.450 -0.706; C 2.777 -0.399 1.307; C 2.058 0.527 0.352; H 2.280 -0.436 2.276; H 2.818 -1.418 0.917; H 3.806 -0.061 1.463; H 2.541 0.575 -0.622; H 1.999 1.545 0.741"}}, {"species": "Te", "name": "tellurium atom", "formula": "Te", "spin": "triplet", "⟨S²⟩_in_ωB97M-V": 2.003, "spins_tried": ["singlet", "triplet"], "electronic_energies_of_other_low_spins_over_this_one_kJ_per_mol": {"broken-symmetry singlet (a mixture of spins, with ⟨S²⟩ = 1.01 in ωB97M-V)": {"ωB97M-V": 29.7, "PBE0-D3(BJ)": 32.4, "r²SCAN-D4": 31.2, "ωB97M(2)": 35.5}}, "in_PBE0-D3(BJ)": {"centre's_intrinsic_spin_population": 2.0, "dipole_moment_D": 0.0, "highest_filled_level_eV": -6.29, "orbital_gap_eV": 2.26, "zero_point_energy_kJ_per_mol": 0.0, "entropy_at_298_K_J_per_mol_K": 183, "atoms_Å": "Te 0.000 0.000 0.000"}}, {"species": "C2H6", "name": "ethane", "formula": "C2H6", "smiles": "CC", "spin": "singlet"}], "run_times": ["search over shapes, conformers and spins, with the learned potential OrbMol-v2, 2 runs (8 to 9 atoms): 12 to 29 s each on 4 vCPUs (AMD EPYC, Intel Xeon).", "PBE0-D3(BJ) relaxations and vibrations, in the DFT code, 3 runs (1 to 9 atoms): 12 to 159 s each on 4 vCPUs (AMD EPYC).", "single points in four functionals, with PBE0's charges and bond orders, in the DFT code, 5 runs (1 to 9 atoms): 12 to 157 s each on 4 vCPUs (AMD EPYC).", "PBE0 single points without and with spin–orbit coupling, in the DFT code, 4 runs (1 to 9 atoms): 5 to 14 s each on 4 vCPUs (AMD EPYC).", "CCSD(T) in a triple-zeta basis, and MP2 in a quadruple-zeta one, in the DFT code, 2 runs (9 atoms): 31 to 32 s each on 8 vCPUs (AMD EPYC).", "CCSD(T) in a triple-zeta basis, and MP2 in a quadruple-zeta one, in the DFT code, 2 runs (1 to 8 atoms): 8 to 10 s each on 4 vCPUs (AMD EPYC).", "search for the saddle point, with the learned potential OrbMol-v2 (9 atoms): 111 s on 4 vCPUs (AMD EPYC).", "PBE0-D3(BJ) saddle search and vibrations, in the DFT code (9 atoms): 202 s on 4 vCPUs (Intel Xeon)."]}